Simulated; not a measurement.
{"formula": "MgGaAlSe4", "space_group": "I-4", "property": "large polarons", "method": {"name": "r²SCAN+rVV10, by Fröhlich's model and Feynman's solution of it, from the band masses, the Born charges and the vibrations at Γ, with the response to a field in r²SCAN", "program": "dft", "known_error": "In our tests on six simple semiconductors and halides, the electrons' coupling lay within 20% of the value that follows from measurements in five (listed by Devreese, arXiv:cond-mat/0004497) and was half of it in CuCl (whose measured phonon we took from memory), and holes, edges of d or f bands and compounds of Pb, Bi or Po weren't tested."}, "notes": ["Spin–orbit coupling is left out. Where an edge is made of the levels of Se, other than s levels, it can change that carrier's mass severalfold, and the other values change with the mass.", "Masses are in electron masses, at the polar phonons' energy from each band edge, and α is the Fröhlich coupling. The model leaves out short-range forces, which can trap a carrier whatever its α.", "The remaining notes are on the crystal's structure and ground state.", "The gap in r²SCAN+rVV10 is typically 20 to 30% too narrow, by our tests."], "structure": {"cell": {"a": 5.734, "c": 10.713}, "sites": [["Mg", "2a", 0, 0, 0], ["Ga", "2c", 0, 0.5, 0.25], ["Al", "2b", 0, 0, 0.5], ["Se", "8g", 0.2318, 0.2414, 0.6338]], "relaxed_in": "r²SCAN+rVV10", "starting_structure": "a calculated one from the Open Quantum Materials Database"}, "values": {"electron_frohlich_coupling": 0.579, "electron_polaron_binding_meV": 21, "electron_polaron_mass_m_e": 0.27, "hole_frohlich_coupling": 1.34, "hole_polaron_binding_meV": 51, "hole_polaron_mass_m_e": 1.4, "mean_longitudinal_polar_phonon_meV": 37}, "ground_state": {"method": "r²SCAN+rVV10", "program": "dft", "energy_above_hull_meV_per_atom": 1, "magnetic_order": "none"}, "notes_on_the_results": {"notes": ["ε∞ is 5.41 and ε₀ is 8.02, and 1/ε∞ − 1/ε₀, as a mean over directions, is 0.0600. The longitudinal polar modes that screen most lie between 16 and 49 meV. One mean stands for them only roughly.", "Electrons, at Γ: the conductivity mass is 0.25, and α uses ⟨√m⟩² = 0.24. Summed over the polar modes, α is 0.58, and with a mean phonon of 37 meV the length √(ħ/2mω) is 20.7 Å. The polaron is bound by 21.5 meV, and its mass is 0.27.", "Holes, at Γ: the conductivity mass is 1.1, and α uses ⟨√m⟩² = 1.3. Summed over the polar modes, α is 1.34, and with a mean phonon of 37 meV the length √(ħ/2mω) is 8.8 Å. The polaron is bound by 50.5 meV, and its mass is 1.4. By direction and band, the masses run from about 0.28 to 4.8 or more, so one mass stands for them only roughly. The band is no ellipsoid, and by a rough estimate its warping could change the polaron's mass by a tenth to a fifth.", "Each band within 0.12 eV of an edge is calculated out to 0.4 Å⁻¹ from it, and interpolated smoothly between the calculated directions. The conductivity mass is from the carriers' mean squared speed in those bands, by Boltzmann's weights. Their kT is set to two fifths of the phonons' energy, so that a parabolic band's current would be carried at that energy.", "For the coupling and the range of masses, a band is taken as a parabola in each direction, which understates α and the polaron's mass where it flattens further out. Where it doesn't reach the phonons' energy, the parabola is fitted where it comes nearest to that, and is rough. In the coupling, a split-off band counts by its Boltzmann factor at 300 K, or is left out if it's over 0.04 eV away and flat in some direction. A polaron's mass is the conductivity mass times the factor that Feynman's whole solution gives for the ellipsoid that best fits its band."]}, "run_times": {"this_property": ["r²SCAN+rVV10 finite-difference Γ-point phonons with their ground state (7 atoms, 5×5×5 k-mesh): 96 s on 16 vCPUs (Intel Xeon).", "r²SCAN DFPT permittivity and Born charges with their ground state (7 atoms, 5×5×5 k-mesh, further k-points of its own for the field's response): 21 s on 16 vCPUs (Intel Xeon).", "r²SCAN+rVV10 single point with band energies, 3 runs (7 atoms, 4×4×4 k-mesh): from 10 s (bands at 3 k-points) to 20 s (bands at 49 k-points) on 4 vCPUs (Intel Xeon), summing to 43 s.", "r²SCAN+rVV10 single point with band energies (7 atoms, 4×4×4 k-mesh, bands at 169 k-points): 27 s on 4 vCPUs (Intel Xeon).", "Together these used 36 vCPU-minutes."]}}